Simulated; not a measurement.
{"formula": "As2Se3", "space_group": "P2_1/c", "property": "a dopant's or impurity's charge states, levels and formation energy", "of": {"defect": "Re on As's site", "site": ["As", "4e", 0.108, 0.1757, 0.4892]}, "series": ["Guests on As's site in As2Se3 (P2_1/c)", "Re on As's site in different crystals"], "results": {"r²SCAN+rVV10": {"method": {"name": "r²SCAN+rVV10 supercell at one k-point, searched from several starting structures in PBEsol, corrected for its size, and set against HSE06's band edges, with the energies of the states that are stable or nearly so from a larger supercell of 120 atoms at four k-points", "program": "VASP 6.6.1 for the supercells and the alignment of the band edges, and our DFT code for the host's permittivities, gap in HSE06 and competing phases, with our own scripts for the search, the relaxations and the size correction", "known_error": "As it's run here, against 33 measured levels of 4d and 5d metals on a site (21 in Si or Ge), this method was 0.18 eV off on average, or 14% of the gap (35% at worst), and mostly too high, where guessing mid-gap is 26% off. Any that it didn't find in the gap (5) count as at its edge. That passed our mark. The tests of the method as it's run here weren't blind: the calculation, and our rules for which values count, were refined after results on those cases had been seen, though nothing was fitted to them. Formation energies were checked only for 8 interstitial 3d metals in Si, and were 0.43 eV (16%) from measured ones on average, and mostly too low.", "formation_energies": "They are VASP's, all raised by 0.04 eV, which is our DFT code's difference from it on single points at a charge of 0, each with its own elements. That is because VASP's PAW files here are lighter."}, "values": {"host_band_gap_in_HSE06_eV": 2.0, "stable_charges": [2, 1, 0, -1, -2], "transition_levels": [{"charges": "+2/+1", "above_valence_band_eV": 0.3, "below_conduction_band_eV": 1.7}, {"charges": "+1/0", "above_valence_band_eV": 0.68, "below_conduction_band_eV": 1.32}, {"charges": "0/-1", "above_valence_band_eV": 1.26, "below_conduction_band_eV": 0.74}, {"charges": "-1/-2", "above_valence_band_eV": 1.92, "below_conduction_band_eV": 0.08}], "formation_energy_with_fermi_level_at_valence_band_top_eV": {"+4": 1.7, "+3": 1.17, "+2": 1.17, "+1": 1.46, "0": 2.14, "-1": 3.4, "-2": 5.31}, "formation_energy_with_fermi_level_in_mid_gap_eV": 2.14, "growth_for_these_energies": {"chemical_potentials_from_elements_at_0_K_eV": {"Re": 0.0, "As": 0.0}}, "unpaired_electrons": {"+2": null, "+1": null, "0": 0, "-1": 1, "-2": 0}}, "bader_charges": {"method": "Bader's partition of r²SCAN+rVV10's density in our DFT code, on VASP's structures and spins, in units of e. They are usually much smaller than formal charges.", "by_the_cell's_charge": {"+2": {"guest": 0.99, "atom_that_it_replaces": 0.53, "nearest_neighbours": [{"element": "Se", "count": 5, "mean_charge": -0.33, "in_the_perfect_crystal": -0.37}]}, "+1": {"guest": 0.92, "atom_that_it_replaces": 0.53, "nearest_neighbours": [{"element": "Se", "count": 4, "mean_charge": -0.35, "in_the_perfect_crystal": -0.37}]}, "0": {"guest": 0.75, "atom_that_it_replaces": 0.53, "nearest_neighbours": [{"element": "As", "count": 1, "mean_charge": 0.38, "in_the_perfect_crystal": 0.53}, {"element": "Se", "count": 4, "mean_charge": -0.35, "in_the_perfect_crystal": -0.37}]}, "−1": {"guest": 0.71, "atom_that_it_replaces": 0.53, "nearest_neighbours": [{"element": "As", "count": 1, "mean_charge": 0.33, "in_the_perfect_crystal": 0.53}, {"element": "Se", "count": 5, "mean_charge": -0.39, "in_the_perfect_crystal": -0.37}]}, "−2": {"guest": 0.65, "atom_that_it_replaces": 0.53, "nearest_neighbours": [{"element": "As", "count": 1, "mean_charge": 0.26, "in_the_perfect_crystal": 0.53}, {"element": "Se", "count": 5, "mean_charge": -0.4, "in_the_perfect_crystal": -0.37}]}}}, "second_code": {"method": "Our DFT code repeated the stable states in r²SCAN+rVV10 as single points on VASP's structures and spins, with its own PAW files and its own energies of the elements. It then searched each for a lower electronic state, with the spin free and the atoms held. The structures, the band edges, any change in a larger supercell and any hydrogen-like estimate are taken from the first calculation, so those aren't checked.", "levels_above_valence_band": {"(+2/+1)": {"VASP_eV": 0.3, "dft_eV": 0.3, "difference_as_percent_of_the_gap": 0.1}, "(+1/0)": {"VASP_eV": 0.68, "dft_eV": 0.69, "difference_as_percent_of_the_gap": 0.8}, "(0/−1)": {"VASP_eV": 1.26, "dft_eV": 1.27, "difference_as_percent_of_the_gap": 0.7}, "(−1/−2)": {"VASP_eV": 1.92, "dft_eV": 1.94, "difference_as_percent_of_the_gap": 1.0}}, "formation_energy_from_the_elements_in_mid_gap": {"VASP_eV": 2.1, "dft_eV": 2.14, "difference_as_percent": 2.0}, "search_by_charge": {"+2": "It found no state more than 0.05 eV lower.", "+1": "It found no state more than 0.05 eV lower.", "0": "It found no state more than 0.05 eV lower.", "−1": "It found no state more than 0.05 eV lower.", "−2": "It found no state more than 0.05 eV lower."}}, "g0w0": {"method": "Our DFT code ran G₀W₀ from r²SCAN, without spin–orbit coupling, on the host's own cell, with a k-mesh of 4×2×2, and on the defect's closed shells, with the supercell's 60 sites and one k-point. A closed shell's quasiparticle gives the level with the atoms held, and our own code corrects that for the cell's size, taking its charge as a point. VASP's energy of the relaxation that follows is added where an electron leaves, and subtracted where one arrives. A level that takes several electrons at once is the mean of its steps. These levels weren't converged in the cell's size or checked against measurements, and a d or f level can depend strongly on the functional from which G₀W₀ starts.", "host's_gap_eV": 2.13, "levels": {"(0/−1)": {"r²SCAN+rVV10's_level_as_percent_of_HSE06's_gap": 63, "G₀W₀'s_level_above_its_valence_band_eV": 1.39, "as_percent_of_its_gap": 65, "steps": [{"from_charge": 0, "to_charge": -1, "G₀W₀'s_level_with_the_atoms_held_eV": 1.63, "r²SCAN+rVV10's_relaxation_energy_eV": 0.28, "change_in_a_larger_supercell_eV": 0.04}]}, "(−1/−2)": {"r²SCAN+rVV10's_level_as_percent_of_HSE06's_gap": 96, "G₀W₀'s_level_above_its_valence_band_eV": 2.06, "as_percent_of_its_gap": 97, "steps": [{"from_charge": -2, "to_charge": -1, "G₀W₀'s_level_with_the_atoms_held_eV": 1.74, "r²SCAN+rVV10's_relaxation_energy_eV": 0.27, "change_in_a_larger_supercell_eV": 0.05}]}}}}, "HSE06": {"method": {"name": "HSE06 supercell at one k-point, with the atoms relaxed from where r²SCAN+rVV10 left them after a search in PBEsol, and also from where the other hybrid did, and corrected for its size, with r²SCAN+rVV10's changes of energy in a larger supercell of 120 atoms at four k-points", "program": "Our DFT code, after the semilocal runs in VASP 6.6.1, with our own scripts for the search, the relaxations and the size correction", "known_error": "As it's run here, against 33 measured levels of 4d and 5d metals on a site (21 in Si or Ge), this method was 0.12 eV off on average, or 10% of the gap (32% at worst), and mostly too high, where guessing mid-gap is 26% off. Any that it didn't find in the gap (6) count as at its edge. That passed our mark. The tests of the method as it's run here weren't blind: the calculation, and our rules for which values count, were refined after results on those cases had been seen, though nothing was fitted to them."}, "values": {"host_band_gap_eV": 2.04, "stable_charges": [2, 1, 0, -1], "transition_levels": [{"charges": "+2/+1", "above_valence_band_eV": 0.24, "below_conduction_band_eV": 1.8}, {"charges": "+1/0", "above_valence_band_eV": 0.76, "below_conduction_band_eV": 1.28}, {"charges": "0/-1", "above_valence_band_eV": 1.31, "below_conduction_band_eV": 0.73}], "capture_of_a_carrier": {"charge_before": -1, "captures": "hole", "zero_phonon_line_eV": 1.31, "relaxation_energy_eV": 0.35, "mean_phonon_energy_meV": 19, "huang_rhys_factor": 18.5, "classical_barrier_to_nonradiative_capture_eV": 0.65, "emission_peak_if_radiative_eV": 0.96, "emission_width_at_300_K_eV": 0.33}}}, "DD-RSH-CAM": {"method": {"name": "DD-RSH-CAM supercell at one k-point, with the atoms relaxed from where r²SCAN+rVV10 left them after a search in PBEsol, and corrected for its size, with r²SCAN+rVV10's changes of energy in a larger supercell of 120 atoms at four k-points", "program": "Our DFT code, after the semilocal runs in VASP 6.6.1, with our own scripts for the search, the relaxations and the size correction", "known_error": "As it's run here, against 31 measured levels of 4d and 5d metals on a site (21 in Si or Ge), this method was 0.17 eV off on average, or 13% of the gap (32% at worst), and mostly too high, where guessing mid-gap is 25% off. Any that it didn't find in the gap (6) count as at its edge. That passed our mark. It gave no value for 2 more. The tests of the method as it's run here weren't blind: the calculation, and our rules for which values count, were refined after results on those cases had been seen, though nothing was fitted to them."}, "values": {"host_band_gap_eV": 2.16, "stable_charges": [2, 1, 0, -1], "transition_levels": [{"charges": "+2/+1", "above_valence_band_eV": 0.16, "below_conduction_band_eV": 1.99}, {"charges": "+1/0", "above_valence_band_eV": 0.99, "below_conduction_band_eV": 1.17}, {"charges": "0/-1", "above_valence_band_eV": 1.35, "below_conduction_band_eV": 0.81}], "capture_of_a_carrier": {"charge_before": 1, "captures": "electron", "zero_phonon_line_eV": 1.17, "relaxation_energy_eV": 0.3, "mean_phonon_energy_meV": 10, "huang_rhys_factor": 29.5, "classical_barrier_to_nonradiative_capture_eV": 0.64, "emission_peak_if_radiative_eV": 0.87, "emission_width_at_300_K_eV": 0.29}}}}, "formation_energy_from_the_elements_in_mid_gap": {"about": "The guest comes from its element at 0 K, and any atom that it replaces returns to its own, so no compound limits their chemical potentials. The Fermi level is in the middle of HSE06's gap, and each method has its own lowest charge there. The elements have r²SCAN's structures and magnetic orders in each method, but for weak moments and moves worth under 0.05 eV, and any change that r²SCAN found in a larger supercell is added in each. Unless it's noted otherwise, the r²SCAN and rev-vdW-DF2 values are VASP's, shifted by our DFT code's difference from it on single points in r²SCAN. The HSE06 value comes from the same code and supercells as its levels, with no dispersion forces. The rev-vdW-DF2 value comes from single points in VASP on r²SCAN's structures and spins, at each charge within 0.5 eV of the lowest in r²SCAN. HSE06's and rev-vdW-DF2's formation energies haven't been checked against measurements. HSE06's value rests on elemental Re, and a hybrid is poorly suited to a metal with partly filled d bands.", "r²SCAN+rVV10": {"program": "VASP, shifted towards our DFT code", "charge": 0, "energy_eV": 2.14}, "HSE06": {"program": "our DFT code", "charge": 0, "energy_eV": 1.96, "by_charge_with_fermi_level_at_valence_band_top_eV": {"+2": 0.96, "+1": 1.2, "0": 1.96, "−1": 3.27}}, "rev-vdW-DF2": {"program": "VASP, shifted towards our DFT code", "charge": 0, "energy_eV": 2.09}, "agreement": {"on_the_sign": "they agree", "spread_eV": 0.18, "spread_as_percent_of_the_mean_size": 9}}, "explaining_quantities": {"about": "These are for the first supercell, and the charges that came out stable, except those whose energy is only an estimate. Each functional relaxes from the last one's structure, and stops once it's predicted to gain under 8 meV more (16 in r²SCAN, after its first step), so distances may be a few hundredths of an Å off its own minimum, or still the last one's. One k-point can split bonds that should be equal, by as much as 6% for a soft centre in a narrow gap, and so a splitting of that size doesn't show a real distortion. A guest's move off its site may be false too. Orbitals are Kohn–Sham ones at the supercell's one k-point, which misses the band edges, and count from that functional's own valence-band top with no correction for the cell's charge, so they aren't transition levels. The nearest atoms needn't all be bonded.", "host_band_edges_on_r²SCAN+rVV10's_structure_with_the_mean_potentials_aligned": {"r²SCAN+rVV10": {"valence_band_top_eV": 0.0, "conduction_band_bottom_eV": 1.48}, "HSE06": {"valence_band_top_eV": -0.25, "conduction_band_bottom_eV": 1.75}}, "host_static_permittivity_in_r²SCAN_principal_values": [7.4, 12.0, 14.9], "r²SCAN+rVV10": {"moments_and_shares": "within VASP's atomic spheres", "nearest_atoms_of_the_replaced_atom_Å": {"Se": [2.4, 2.44, 2.46]}, "by_charge": {"+2": {"is_settled": false, "nearest_atoms_Å": {"Se": [2.3, 2.44, 2.48, 2.48, 2.63]}, "guest_off_its_site_Å": 0.53, "largest_move_of_a_host_atom_Å": 1.02, "the_cell's_moment_μB": 2, "moment_on_the_guest_μB": 1.38, "highest_filled_orbital": {"eV": 0.01, "percent_on_the_guest": 30}, "lowest_empty_orbital": {"eV": 0.66, "percent_on_the_guest": 44}}, "+1": {"is_settled": false, "nearest_atoms_Å": {"Se": [2.37, 2.43, 2.44, 2.62, 2.9]}, "guest_off_its_site_Å": 0.52, "largest_move_of_a_host_atom_Å": 0.42, "the_cell's_moment_μB": 3, "moment_on_the_guest_μB": 2.08, "highest_filled_orbital": {"eV": 0.06, "percent_on_the_guest": 38}, "lowest_empty_orbital": {"eV": 0.97, "percent_on_the_guest": 56}}, "0": {"nearest_atoms_Å": {"Se": [2.31, 2.46, 2.53, 2.54], "As": [2.48]}, "guest_off_its_site_Å": 0.74, "largest_move_of_a_host_atom_Å": 0.79, "the_cell's_moment_μB": 0, "highest_filled_orbital": {"eV": 0.25, "percent_on_the_guest": 44}, "lowest_empty_orbital": {"eV": 1.07, "percent_on_the_guest": 54}}, "-1": {"nearest_atoms_Å": {"As": [2.41], "Se": [2.44, 2.53, 2.56, 2.59, 2.92]}, "guest_off_its_site_Å": 0.72, "largest_move_of_a_host_atom_Å": 0.88, "the_cell's_moment_μB": 1, "moment_on_the_guest_μB": 0.81, "highest_filled_orbital": {"eV": 0.54, "percent_on_the_guest": 52}, "lowest_empty_orbital": {"eV": 1.45, "percent_on_the_guest": 36}}, "-2": {"nearest_atoms_Å": {"As": [2.4], "Se": [2.45, 2.51, 2.57, 2.6, 2.65]}, "guest_off_its_site_Å": 0.63, "largest_move_of_a_host_atom_Å": 0.97, "the_cell's_moment_μB": 0, "highest_filled_orbital": {"eV": 0.94, "percent_on_the_guest": 56}, "lowest_empty_orbital": {"eV": 1.48, "percent_on_the_guest": 14}}}}, "HSE06": {"moments_and_shares": "Hirshfeld's and Voronoi's, in our DFT code", "nearest_atoms_of_the_replaced_atom_Å": {"Se": [2.38, 2.42, 2.44]}, "by_charge": {"+2": {"nearest_atoms_Å": {"Se": [2.28, 2.43, 2.45, 2.47, 2.6]}, "guest_off_its_site_Å": 0.56, "largest_move_of_a_host_atom_Å": 1.02, "the_cell's_moment_μB": 2, "moment_on_the_guest_μB": 1.36, "highest_filled_orbital": {"eV": -0.05, "percent_on_the_guest": 8}, "lowest_empty_orbital": {"eV": 1.12, "percent_on_the_guest": 32}}, "+1": {"nearest_atoms_Å": {"Se": [2.37, 2.43, 2.44, 2.6, 2.89]}, "guest_off_its_site_Å": 0.54, "largest_move_of_a_host_atom_Å": 0.42, "the_cell's_moment_μB": 3, "moment_on_the_guest_μB": 2.09, "highest_filled_orbital": {"eV": -0.05, "percent_on_the_guest": 15}, "lowest_empty_orbital": {"eV": 1.55, "percent_on_the_guest": 40}}, "0": {"nearest_atoms_Å": {"Se": [2.3, 2.44, 2.49, 2.53], "As": [2.49]}, "guest_off_its_site_Å": 0.73, "largest_move_of_a_host_atom_Å": 0.8, "the_cell's_moment_μB": 0, "highest_filled_orbital": {"eV": 0.33, "percent_on_the_guest": 29}, "lowest_empty_orbital": {"eV": 1.74, "percent_on_the_guest": 37}}, "-1": {"nearest_atoms_Å": {"As": [2.41], "Se": [2.43, 2.51, 2.52, 2.56, 2.92]}, "guest_off_its_site_Å": 0.74, "largest_move_of_a_host_atom_Å": 0.88, "the_cell's_moment_μB": 1, "moment_on_the_guest_μB": 0.79, "highest_filled_orbital": {"eV": 0.56, "percent_on_the_guest": 35}, "lowest_empty_orbital": {"eV": 2.09, "percent_on_the_guest": 4}}}}, "DD-RSH-CAM": {"moments_and_shares": "Hirshfeld's and Voronoi's, in our DFT code", "nearest_atoms_of_the_replaced_atom_Å": {"Se": [2.38, 2.42, 2.44]}, "by_charge": {"+2": {"nearest_atoms_Å": {"Se": [2.29, 2.44, 2.46, 2.48, 2.61]}, "guest_off_its_site_Å": 0.56, "largest_move_of_a_host_atom_Å": 1.01, "the_cell's_moment_μB": 2, "moment_on_the_guest_μB": 1.58, "highest_filled_orbital": {"eV": -0.08, "percent_on_the_guest": 3}, "lowest_empty_orbital": {"eV": 1.12, "percent_on_the_guest": 27}}, "+1": {"nearest_atoms_Å": {"Se": [2.38, 2.44, 2.44, 2.61, 2.9]}, "guest_off_its_site_Å": 0.55, "largest_move_of_a_host_atom_Å": 0.41, "the_cell's_moment_μB": 3, "moment_on_the_guest_μB": 2.23, "highest_filled_orbital": {"eV": -0.11, "percent_on_the_guest": 6}, "lowest_empty_orbital": {"eV": 1.77, "percent_on_the_guest": 38}}, "0": {"nearest_atoms_Å": {"Se": [2.45, 2.47, 2.48, 2.58, 2.98], "As": [2.68]}, "guest_off_its_site_Å": 0.72, "largest_move_of_a_host_atom_Å": 0.7, "the_cell's_moment_μB": 2, "moment_on_the_guest_μB": 1.58, "highest_filled_orbital": {"eV": 0.45, "percent_on_the_guest": 36}, "lowest_empty_orbital": {"eV": 1.83, "percent_on_the_guest": 35}}, "-1": {"nearest_atoms_Å": {"As": [2.42], "Se": [2.43, 2.51, 2.51, 2.56, 2.93]}, "guest_off_its_site_Å": 0.74, "largest_move_of_a_host_atom_Å": 0.87, "the_cell's_moment_μB": 1, "moment_on_the_guest_μB": 0.87, "highest_filled_orbital": {"eV": 0.55, "percent_on_the_guest": 35}, "lowest_empty_orbital": {"eV": 2.24, "percent_on_the_guest": 4}}}}}, "structure": {"host": {"relaxed_in": "r²SCAN+rVV10", "relaxed_by": "our DFT code", "cell": {"a": 4.322, "b": 9.996, "c": 12.807, "beta": 109.2}, "sites": [["As", "4e", 0.108, 0.1757, 0.4892], ["As", "4e", 0.3747, 0.1973, 0.7645], ["Se", "4e", 0.1281, 0.6193, 0.5974], ["Se", "4e", 0.3178, 0.0911, 0.3468], ["Se", "4e", 0.4401, 0.702, 0.3782]], "starting_structure": "a measured one from the Crystallography Open Database"}, "defect_in_r²SCAN+rVV10": {"supercell_vectors_Å": [[0.0, 9.996, 0.0], [0.104, 0.0, 12.094], [12.967, 0.0, 0.006]], "the_16_nearest_atoms_from_the_guest_by_charge_Å": {"+2, not settled": [["Se", -0.11, 1.98, -1.17], ["Se", 1.58, 0.65, 1.75], ["Se", 1.62, -1.21, -1.44], ["Se", -1.91, 0.21, 1.58], ["Se", -1.85, -1.08, -1.53], ["As", -1.83, 1.07, -2.77], ["As", 2.55, 0.81, -2.48], ["As", 0.32, -0.26, 3.68], ["As", -3.66, -0.64, 0.11], ["As", -0.75, -3.98, 0.54], ["Se", -0.1, 3.96, 1.58], ["Se", 1.98, -3.1, 2.22], ["Se", 4.02, 1.62, -0.78], ["Se", -0.43, 0.02, -4.4], ["Se", -2.26, -3.16, 2.27], ["Se", -4.33, 1.52, -0.67]], "+1, not settled": [["Se", -0.27, 2.12, -1.01], ["Se", 1.63, 0.77, 1.64], ["Se", 1.65, -0.87, -1.58], ["Se", -1.99, -0.84, -1.47], ["Se", -2.24, 0.9, 1.62], ["As", -1.78, 1.3, -2.73], ["As", 0.39, -0.08, 3.55], ["As", -0.48, -3.58, 0.49], ["As", 2.53, 1.18, -2.59], ["As", -3.83, -0.15, 0.08], ["Se", -2.03, -2.83, 2.21], ["Se", 2.3, -2.85, 2.22], ["Se", -0.34, 0.29, -4.38], ["Se", 0.15, 4.31, 1.46], ["Se", 4.07, 1.89, -0.89], ["As", -0.5, -3.74, -2.91]], "0": [["Se", 1.69, -0.5, -1.5], ["Se", 1.33, 1.16, 1.71], ["As", -0.56, -2.31, 0.69], ["Se", -0.24, 2.42, -0.7], ["Se", -2.12, -0.16, -1.4], ["Se", -2.41, 1.52, 1.87], ["As", -1.76, 2.05, -2.52], ["As", 0.32, 0.32, 3.74], ["As", 2.38, 1.78, -2.46], ["Se", -2.27, -2.07, 2.42], ["As", -3.9, 0.49, 0.24], ["As", -0.47, -3.04, -2.8], ["Se", 2.52, -2.21, 2.5], ["Se", -1.82, -3.77, -0.93], ["Se", -0.42, 0.9, -4.22], ["Se", 3.89, 2.46, -0.72]], "-1": [["As", -0.46, -2.3, 0.59], ["Se", 1.74, -0.48, -1.64], ["Se", 1.69, 1.03, 1.57], ["Se", -0.19, 2.41, -0.84], ["Se", -1.98, -0.29, -1.65], ["Se", -2.1, 1.3, 1.57], ["As", 0.53, 0.29, 3.52], ["As", -1.63, 1.95, -2.69], ["As", -3.71, 0.31, 0.0], ["Se", -2.21, -2.22, 2.32], ["As", 2.46, 1.71, -2.54], ["Se", 2.63, -2.32, 2.41], ["As", -0.33, -3.09, -2.91], ["Se", -1.67, -3.8, -1.03], ["Se", -0.24, 0.82, -4.37], ["As", 4.76, 0.33, 0.09]], "-2": [["As", -0.43, -2.3, 0.54], ["Se", 1.78, 0.8, 1.47], ["Se", 1.7, -0.52, -1.77], ["Se", -0.15, 2.38, -0.94], ["Se", -1.91, -0.36, -1.72], ["Se", -1.99, 1.12, 1.34], ["As", 0.57, 0.23, 3.43], ["As", -1.58, 1.86, -2.77], ["As", -3.72, 0.14, -0.13], ["As", 2.48, 1.62, -2.6], ["Se", -2.24, -2.33, 2.26], ["Se", 2.54, -2.44, 2.39], ["Se", -1.67, -3.81, -1.04], ["As", -0.41, -3.13, -2.96], ["Se", -0.2, 0.75, -4.47], ["As", 4.76, 0.22, 0.0]]}}}, "notes": {"on all the methods": ["Charges from +4 to −2 were calculated, in a supercell of 60 atoms whose images lie 10.0 Å apart. There, at one mean-value k-point, away from Γ, VASP relaxed 157 defect structures with PBEsol, and then, with r²SCAN+rVV10, the best at each charge that the defect held. A relaxation stops, often at its first step in the second functional, once it is predicted to gain under 4 meV more in the first or 8 meV in the second (16 after its first step), and that gain is counted. One that runs out of steps may have up to 50 meV left. The size correction (after Kumagai and Oba) uses a static permittivity of 7.4 to 14.9 by axis. Of the structures in PBEsol, 64 began from random distortions on the reported site, at charges of +3, +2, +1, 0, −1 and −2, and one of these came to no usable end. Where PBEsol left other forms near the best there, the lowest few were relaxed in r²SCAN+rVV10 too. Last, 13 in PBEsol began from the best structure of a nearby charge. That stage, with its finds carried to nearby charges, lowered the first supercell's own state by 0.05 eV at +1. Since the first supercell's size can decide between close structures, one more of them, at a charge of +1, was relaxed in r²SCAN+rVV10 in a larger one too. No clearly lower state came of that. Each of two sites of As had its own search through the charges. The numbers here are for the site As1, on which the defect costs least in r²SCAN+rVV10, to within 0.05 eV, at a charge of 0.", "The levels on the other site are only for information, and are from r²SCAN+rVV10's energies in the first supercell, counted from HSE06's valence-band top. On As2 it costs 0.21 eV more in mid-gap, and has (+2/+1) at 0.05 eV; (+1/0) at 0.99 eV; (0/−1) at 1.43 eV; (−1/−2) at 1.65 eV; (−2/−4) at 1.95 eV, though that isn't settled. On As2 the levels aren't settled, since at a charge of +4, +2 and 0 a rearrangement reached the far half of the cell. Started from the same rearrangement, the perfect supercell gains nothing that matters in PBEsol, so the rearrangement is the defect's own, and reaches too far for this cell. So a lower state on another site may have been missed.", "Only the nearest neighbours are listed, so longer bonds may be left out.", "An element's sites are numbered in the order in which the structure lists them.", "Every value leaves out spin–orbit coupling, which in r²SCAN+rVV10 hardly changes the host's gap. It is strong in the 5d shell of Re, so any level or spin that involves that shell is less sure.", "The host was relaxed with its symmetry kept. On a coarser k-mesh that both codes took, VASP's gap with the supercell's PAW files differs from our DFT code's in HSE06 by −0.006 eV (−0.3%), and in DD-RSH-CAM by +0.011 eV (+0.5%).", "DD-RSH-CAM's share of exact exchange comes from the electronic permittivity in r²SCAN, and wasn't made self-consistent. Fitted to the screening in the random-phase approximation on r²SCAN's bands, its inverse range is 1.20 Å⁻¹.", "The search can still miss a lower structure. In 91 settled defects of a random sample, twelve further random starting structures at each charge that they held lowered the least energy at some Fermi level by over 0.1 eV in 11, in r²SCAN's first supercell. The median of those falls was 0.4 eV (17% of the gap), and the largest 1.9 eV. Counting unstable charges too, 27 of 424 states fell by over 0.1 eV. This record's values include no such further random structures.", "At a charge of +1, the stage with random starts replaced the search's earlier state, for a gain of under 0.5 eV. That earlier state may not have gone on to any larger supercell or hybrid, where it could be the lower. ", "To scale any error here, 0.1 eV is 5% of this crystal's gap in HSE06. The tests and other runs of ours that the methods' notes cite mostly used earlier builds of the programs."], "on r²SCAN+rVV10": ["Aligned by the mean electrostatic potential, HSE06's valence-band top lies 0.25 eV below r²SCAN+rVV10's, and its conduction-band bottom 0.26 eV above r²SCAN+rVV10's, whose gap is 1.48 eV with the supercell's settings. Unless it is said below, a deep level stays put while those edges move, so its depth changes by that edge's shift.", "With r²SCAN+rVV10, VASP also relaxed the states that are stable or nearly so in a larger supercell, of 120 atoms whose images lie 15.7 Å apart, and corrected them likewise. That changed their energies by −0.08 eV at +3, −0.02 eV at +2, −0.01 eV at +1, −0.02 eV at 0, +0.02 eV at −1 and +0.07 eV at −2. In that cell they and the perfect crystal were last relaxed with four k-points in place of one, which by itself changed their energies by up to 0.04 eV. The results include those changes, while the structures and the relaxation that follows a capture are the first cell's. Any other charge takes the change of the nearest one that was repeated. Counting from the valence-band top, the first cell alone gave (+2/+1) at 0.28 eV; (+1/0) at 0.69 eV; (0/−1) at 1.22 eV; (−1/−2) at 1.87 eV.", "At a charge of +2, with two unpaired electrons and 73% of the atoms' spin on one Re, it has 5 Se at 2.30 to 2.63 Å, where As had 3 Se at 2.39 to 2.45 Å, and lies 0.5 Å off the site, and one Se atom has moved 1.0 Å towards the defect's site. At a charge of +1, with three unpaired electrons and 81% of the atoms' spin on one Re, it has 4 Se at 2.37 to 2.62 Å, where As had 3 Se at 2.39 to 2.45 Å, and lies 0.5 Å off the site. At a charge of 0, it has 4 Se at 2.31 to 2.54 Å and 1 As at 2.48 Å, where As had 3 Se at 2.39 to 2.45 Å, and lies 0.7 Å off the site, and one Se atom has moved 0.8 Å towards the defect's site. At a charge of −1, with one unpaired electron and 79% of the atoms' spin on one Re, it has 1 As at 2.41 Å and 5 Se at 2.44 to 2.92 Å, where As had 3 Se at 2.39 to 2.45 Å, and lies 0.7 Å off the site, and one As atom has moved 0.9 Å towards the defect's site. At a charge of −2, it has 1 As at 2.40 Å and 5 Se at 2.45 to 2.65 Å, where As had 3 Se at 2.39 to 2.45 Å, and lies 0.6 Å off the site, and one As atom has moved 1.0 Å towards the defect's site.", "The atoms then move, by 6.7 amu^½ Å in mass-weighted distance, and give 0.36 eV to phonons, so the emission peaks at 0.90 eV. Of that relaxation, 0.03 eV is the correction for the cell's size, mostly for the ions' polarisation beyond it. The motion and its forces are only those within the cell. By the forces that set off that motion, the phonons' mean energy is 18 meV, and so the Huang–Rhys factor is 20. That makes the band 0.19 eV wide at half its height in the cold, and 0.33 eV at 300 K. The two states' parabolas cross 0.56 eV up, which is the classical barrier to capture without light. Any error in HSE06's gap passes into these energies. Stiff modes rule the phonons' mean energy, so the Huang–Rhys factor is a lower bound. This isn't the light of a transition within Re's own d or f shells, which wasn't calculated. In our tests of an earlier version of this method in GaN, emission peaks were 0.15 to 0.9 eV too low, or 4 to 26% of its gap.", "Where Re has a partly filled d or f shell, its levels are less sure, since r²SCAN misplaces such a shell. The spin isn't settled, since in the first supercell, with no unpaired electrons the charge of +2 lies only about 0.07 eV higher than with two; and with one unpaired electron the charge of +1 lies only about 0.15 eV higher than with three. That near the valence-band top, and at so high a charge, (+2/+1) may not lie in the gap at all, given the error of the correction for the cell's size. That near the conduction-band bottom, and at so high a charge, (−1/−2) may not lie in the gap at all, given the error of the correction for the cell's size.", "The size correction reaches 1.7 eV in the first supercell, so the energy at a charge of +4 is less sure. The level (−1/−2) lies inside r²SCAN's own conduction band, and would leave the gap if it moved with that edge to HSE06's.", "The formation energies count from the elements at 0 K, and not from a real growth, since a compound that limits that is held out so that predictions can be checked on it. So they don't tell how readily the defect forms, and may be below zero."], "on HSE06": ["Our DFT code then relaxed the perfect cell and eleven of the defect's structures in HSE06, on the same lattice but without dispersion forces. The perfect cell's atoms moved by up to 0.03 Å, which gained 0.11 eV, and the defect's structures were given the same moves beforehand. The valence-band top and the gap of 2.04 eV are HSE06's by our DFT code for the crystal's own cell, whose atoms were relaxed likewise, but on a k-mesh and with its symmetry kept. That widened the gap by 0.04 eV.", "At each structure's end our DFT code searched for a lower electronic state, with the net spin free. The atoms were held in that search, so it can miss a state that is lower only once they have moved. For the states that count it found none more than 0.03 eV lower.", "At a charge of 0 the defect was also relaxed from the structure and spin that it has in DD-RSH-CAM, which gave no clearly lower state that it holds tightly.", "With r²SCAN+rVV10, VASP also relaxed the states that are stable or nearly so in a larger supercell, of 120 atoms whose images lie 15.7 Å apart, and corrected them likewise. That changed their energies by −0.08 eV at +3, −0.02 eV at +2, −0.01 eV at +1, −0.02 eV at 0, +0.02 eV at −1 and +0.07 eV at −2. In that cell they and the perfect crystal were last relaxed with four k-points in place of one, which by itself changed their energies by up to 0.04 eV. HSE06 wasn't run in that cell, and its energies at those charges are given the same changes. Any other charge takes the change of the nearest one that was repeated.", "As the Fermi level rises through the gap, the defect's charge goes from +2 to +1, then 0, then −1. (+2/+1) lies 0.24 eV above the valence-band top and 1.80 eV below the conduction-band bottom. (+1/0) lies 0.76 eV above the valence-band top and 1.28 eV below the conduction-band bottom. (0/−1) lies 1.31 eV above the valence-band top and 0.73 eV below the conduction-band bottom.", "At a charge of +2, with two unpaired electrons and 63% of the atoms' spin on one Re, it has 5 Se at 2.28 to 2.60 Å, where As had 3 Se at 2.38 to 2.44 Å, and lies 0.6 Å off the site, and one Se atom has moved 1.0 Å towards the defect's site. At a charge of +1, with three unpaired electrons and 69% of the atoms' spin on one Re, it has 4 Se at 2.37 to 2.60 Å, where As had 3 Se at 2.38 to 2.44 Å, and lies 0.5 Å off the site. At a charge of 0, it has 4 Se at 2.30 to 2.53 Å and 1 As at 2.49 Å, where As had 3 Se at 2.38 to 2.44 Å, and lies 0.7 Å off the site, and one Se atom has moved 0.8 Å towards the defect's site. At a charge of −1, with one unpaired electron and 70% of the atoms' spin on one Re, it has 1 As at 2.41 Å and 5 Se at 2.43 to 2.92 Å, where As had 3 Se at 2.38 to 2.44 Å, and lies 0.7 Å off the site, and one As atom has moved 0.9 Å towards the defect's site.", "The defect's own relaxation in HSE06 gained 0.05 eV at +4, 0.04 eV at +3, 0.04 eV at +2, 0.02 eV at +1, 0.04 eV at 0, 0.04 eV at −1 and 0.03 eV at −2.", "At a charge of −1 the defect can capture a hole from the valence-band top, which frees 1.31 eV. The atoms then move, by 7.0 amu^½ Å in mass-weighted distance, and give 0.35 eV to phonons, so the emission peaks at 0.96 eV. Of that relaxation, 0.03 eV is the correction for the cell's size, mostly for the ions' polarisation beyond it. The motion and its forces are only those within the cell. By the forces that set off that motion, the phonons' mean energy is 19 meV, and so the Huang–Rhys factor is 19. That makes the band 0.19 eV wide at half its height in the cold, and 0.33 eV at 300 K. The two states' parabolas cross 0.65 eV up, which is the classical barrier to capture without light. Any error in HSE06's gap passes into these energies. Stiff modes rule the phonons' mean energy, so the Huang–Rhys factor is a lower bound. This isn't the light of a transition within Re's own d or f shells, which wasn't calculated. This hybrid's light, as it's calculated here, wasn't checked against measurement.", "Where Re has a partly filled d or f shell, its levels are less sure, since its starting structures and spins come from semilocal functionals, and a hybrid too can misplace such a shell. That near the valence-band top, and at so high a charge, (+2/+1) may not lie in the gap at all, given the error of the correction for the cell's size."], "on DD-RSH-CAM": ["Our DFT code then relaxed the perfect cell and ten of the defect's structures in DD-RSH-CAM, on the same lattice but without dispersion forces. The perfect cell's atoms moved by up to 0.03 Å, which gained 0.12 eV, and the defect's structures were given the same moves beforehand. The valence-band top and the gap of 2.16 eV are DD-RSH-CAM's by our DFT code for the crystal's own cell, whose atoms were relaxed likewise, but on a k-mesh and with its symmetry kept. That widened the gap by 0.04 eV. DD-RSH-CAM's share of exact exchange falls from 100% at short range to 11% at long range, which is the inverse of the crystal's electronic permittivity, and is half way between at 0.4 Å.", "At each structure's end our DFT code searched for a lower electronic state, with the net spin free. The atoms were held in that search, so it can miss a state that is lower only once they have moved. For the states that count it found none more than 0.03 eV lower.", "With r²SCAN+rVV10, VASP also relaxed the states that are stable or nearly so in a larger supercell, of 120 atoms whose images lie 15.7 Å apart, and corrected them likewise. That changed their energies by −0.08 eV at +3, −0.02 eV at +2, −0.01 eV at +1, −0.02 eV at 0, +0.02 eV at −1 and +0.07 eV at −2. In that cell they and the perfect crystal were last relaxed with four k-points in place of one, which by itself changed their energies by up to 0.04 eV. DD-RSH-CAM wasn't run in that cell, and its energies at those charges are given the same changes. Any other charge takes the change of the nearest one that was repeated.", "As the Fermi level rises through the gap, the defect's charge goes from +2 to +1, then 0, then −1. (+2/+1) lies 0.16 eV above the valence-band top and 1.99 eV below the conduction-band bottom. (+1/0) lies 0.99 eV above the valence-band top and 1.17 eV below the conduction-band bottom. (0/−1) lies 1.35 eV above the valence-band top and 0.81 eV below the conduction-band bottom.", "That puts (+2/+1) 1.70 eV, (+1/0) 1.32 eV, (0/−1) 0.74 eV and (−1/−2) 0.08 eV below HSE06's conduction-band bottom.", "At a charge of +2, with two unpaired electrons and 66% of the atoms' spin on one Re, it has 5 Se at 2.29 to 2.61 Å, where As had 3 Se at 2.38 to 2.44 Å, and lies 0.6 Å off the site, and one Se atom has moved 1.0 Å towards the defect's site. At a charge of +1, with three unpaired electrons and 74% of the atoms' spin on one Re, it has 4 Se at 2.38 to 2.61 Å, where As had 3 Se at 2.38 to 2.44 Å, and lies 0.5 Å off the site. At a charge of 0, with two unpaired electrons and 77% of the atoms' spin on one Re, it has 5 Se at 2.45 to 2.98 Å and 1 As at 2.68 Å, where As had 3 Se at 2.38 to 2.44 Å, and lies 0.7 Å off the site, and 2 Se atoms have moved 0.6 to 0.7 Å towards the defect's site. At a charge of −1, with one unpaired electron and 71% of the atoms' spin on one Re, it has 1 As at 2.42 Å and 5 Se at 2.43 to 2.93 Å, where As had 3 Se at 2.38 to 2.44 Å, and lies 0.7 Å off the site, and one As atom has moved 0.9 Å towards the defect's site.", "The defect's own relaxation in DD-RSH-CAM gained 0.05 eV at +4, 0.04 eV at +3, 0.04 eV at +2, 0.02 eV at +1, 0.04 eV at 0, 0.05 eV at −1 and 0.04 eV at −2.", "At a charge of +1 the defect can capture an electron from the conduction-band bottom, which frees 1.17 eV. The atoms then move, by 12.2 amu^½ Å in mass-weighted distance, and give 0.30 eV to phonons, so the emission peaks at 0.87 eV. Of that relaxation, 0.04 eV is the correction for the cell's size, mostly for the ions' polarisation beyond it. The motion and its forces are only those within the cell. By the forces that set off that motion, the phonons' mean energy is 10 meV, and so the Huang–Rhys factor is 29. That makes the band 0.13 eV wide at half its height in the cold, and 0.29 eV at 300 K. The two states' parabolas cross 0.64 eV up, which is the classical barrier to capture without light. Any error in DD-RSH-CAM's gap passes into these energies. Stiff modes rule the phonons' mean energy, so the Huang–Rhys factor is a lower bound. This isn't the light of a transition within Re's own d or f shells, which wasn't calculated. This hybrid's light, as it's calculated here, wasn't checked against measurement. This capture's relaxation rests on one k-point in the first supercell, and has no usable check on more. ", "Where Re has a partly filled d or f shell, its levels are less sure, since its starting structures and spins come from semilocal functionals, and a hybrid too can misplace such a shell. That near the valence-band top, and at so high a charge, (+2/+1) may not lie in the gap at all, given the error of the correction for the cell's size."]}, "run_times": ["HSE06 single point, with a search for lower states, in our DFT code, 2 runs (60 atoms): 424 to 985 s each on 8 vCPUs (Intel Xeon).", "HSE06 relaxation, with a search for lower states, in our DFT code, 12 runs (60 atoms): 377 to 2,809 s each on 8 vCPUs (AMD EPYC, Intel Xeon).", "HSE06 band edges of the host in our DFT code, 2 runs (20 atoms): 47 to 55 s each on 16 vCPUs (AMD EPYC, Intel Xeon).", "HSE06 relaxation of the host's own cell in our DFT code (20 atoms): 133 s on 8 vCPUs (Intel Xeon).", "DD-RSH-CAM single point, with a search for lower states, in our DFT code, 2 runs (60 atoms): 515 to 3,509 s each on 8 vCPUs (AMD EPYC, Intel Xeon).", "DD-RSH-CAM relaxation, with a search for lower states, in our DFT code, 11 runs (60 atoms): 1,051 to 2,838 s each on 8 vCPUs (AMD EPYC, Intel Xeon).", "DD-RSH-CAM band edges of the host in our DFT code, 2 runs (20 atoms): 36 to 51 s each on 16 vCPUs (AMD EPYC).", "DD-RSH-CAM relaxation of the host's own cell in our DFT code (20 atoms): 84 s on 8 vCPUs (AMD EPYC).", "HSE06 single point of a reference in our DFT code, 2 runs (2 atoms): 20 to 73 s each on 8 vCPUs (AMD EPYC, Intel Xeon).", "r²SCAN+rVV10 single point, with a search for lower states, in our DFT code, 6 runs (60 atoms): 83 to 476 s each on 8 vCPUs (AMD EPYC, Intel Xeon).", "r²SCAN+rVV10 single point of a reference in our DFT code, 2 runs (2 atoms): 6 to 7 s each on 8 vCPUs (AMD EPYC, Intel Xeon).", "G₀W₀ of the host in our DFT code (20 atoms): 68 s on 16 vCPUs (Intel Xeon).", "G₀W₀ of a doped supercell in our DFT code, 2 runs (60 atoms): 121 to 224 s each on 16 vCPUs (AMD EPYC, Intel Xeon)."]}